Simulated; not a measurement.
{"formula": "BaCaLa2Co", "space_group": "P4/mmm", "property": "orbital make-up of the electronic states", "method": {"name": "r²SCAN, with Löwdin's projections of the states", "program": "our DFT code", "known_error": "In our tests on 61 crystals, our DFT code and VASP agreed within 0.05 eV on a centre and 1 point on a share nine times in ten, but another choice of orbitals often changes a share by 10 to 60% of itself, and typically moves a centre by 0.1 eV, or by 0.3 for an early metal's d and 0.7 for a metal's p."}, "notes": ["Our DFT code projects the states on free atoms' orbitals, made orthogonal by Löwdin's method, and our own script averages over energy, so counts and shares are approximate.", "A shell's centre is the mean energy of the middle 80% of its filled states, over all its element's atoms, and its marks are the means around their 10% and 90% points. Its count includes its share of the bonds, so a formally empty shell has one too.", "Energies are from the Fermi level, and states are counted down to −12 eV, or −17 for Ba 5p and La 5d. A shell may have gaps between its marks, so its centre is a mean and needn't be a level. Weight in a distant band can pull a mark far out, and the centre too.", "Densities of states are of both spins, and are converged to about 5%, except beside narrow peaks and in dips. Those at the Fermi level are averaged over about 0.1 eV, so beside a steep edge they take in its tail.", "The rest of the states lies in shells that aren't named, such as most elements' outer s, or in no orbital, as between the atoms. Most metals' empty p shells aren't projected on, so their neighbours' counts and shares take in part of that weight.", "The empty d shells of Ba and Ca are projected on for the shares, and not for the counts.", "The d shells of Ba, Ca and La are wide enough to take in part of the neighbours' states, so their weight in the filled states and at the Fermi level can be too high.", "The f shell of La is empty in the free atom, so its count is mixed in from other states, and its weight in the filled states and at the Fermi level depends much on the projection.", "These states are calculated without spin–orbit coupling, which would split Ba 5p.", "The remaining notes are on the crystal's structure and ground state.", "r²SCAN puts the magnetic metals Cr, Fe and Co too low in energy beside many of their compounds, so one that has been made can seem unstable, most of all where that element is among its competing phases."], "caution": "The crystal's structure or ground state is in some doubt; see the notes after the results.", "structure": {"cell": {"a": 5.521, "c": 6.019}, "sites": [["Ba", "1a", 0, 0, 0], ["Ca", "1c", 0.5, 0.5, 0], ["La", "2e", 0, 0.5, 0.5], ["Co", "1d", 0.5, 0.5, 0.5]], "relaxed_in": "r²SCAN", "starting_structure": "a calculated one from the Alexandria database"}, "values": {"filled_shells": {"Ba 5p": {"electrons_per_atom": 5.9, "centre_eV": -14.37, "lower_mark_eV": -14.4, "upper_mark_eV": -14.3}, "La 5d": {"electrons_per_atom": 2.5, "centre_eV": -1.25, "lower_mark_eV": -2.5, "upper_mark_eV": -0.3}, "La 4f": {"electrons_per_atom": 0.2, "centre_eV": -1.11, "lower_mark_eV": -2.1, "upper_mark_eV": -0.2}, "Co 3d": {"electrons_per_atom": 8.0, "centre_eV": -1.66, "lower_mark_eV": -2.3, "upper_mark_eV": -1.0}}, "states_at_the_fermi_level_per_eV_per_atom": 0.88, "mean_states_per_eV_per_atom_in_ranges_from_the_fermi_level": {"−1.5 to 0 eV": 1.33, "−0.3 to 0 eV": 0.92, "0 to 0.3 eV": 0.85, "0 to 1.5 eV": 1.44}, "shares_at_the_fermi_level_percent": {"La 5d": 36, "Ba 5d": 23, "Co 3d": 10, "Ca 3d": 10, "La 4f": 4, "the rest": 16}, "states_at_the_fermi_level_per_eV_per_atom_of_its_element": {"Ba 5d": 1.04, "Ca 3d": 0.45, "La 5d": 0.79, "La 4f": 0.089, "Co 3d": 0.46}}, "ground_state": {"method": "r²SCAN", "program": "our DFT code", "energy_above_hull_meV_per_atom": 110, "magnetic_order": "antiferromagnetic", "kind_of_order_is_decided_in_this_method": false}, "notes_on_the_results": {"notes": ["Within 1.5 eV of the Fermi level the density of states, per eV and atom and averaged over about 0.1 eV, is highest (2.19) at −1.20 eV. It stays above half of that from −1.68 to −0.78 eV, which reaches beyond those 1.5 eV. Within 1.5 eV of the Fermi level it is lowest (0.80) at +0.15 eV.", "The remaining notes are on the crystal's structure and ground state.", "The magnetic order is undecided, since the lowest states are too close to rank with confidence. Only some starts reach its moments, and DFT often gives such a metal moments that the real one lacks, so this one's may not be real."]}, "run_times": {"this_property": ["Our DFT code, r²SCAN single point with density of states, 4 runs (10 atoms, 150 k-points, 891-point k-mesh for the density of states, spin-polarised): 41 to 66 s each on 16 vCPUs (AMD EPYC), summing to 3.2 min.", "Of these, the runs added for the analysis of the shells (methods run: r²SCAN) used 23 vCPU-minutes.", "Of these, the runs added for the analysis of the Fermi level (methods run: r²SCAN) used 29 vCPU-minutes.", "A calculation may also rest on runs that weren't added for it."]}}